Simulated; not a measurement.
{"formula": "Co2GeO3", "space_group": "P-1", "property": "electric field gradients and quadrupole couplings", "method": {"name": "r²SCAN+U (U = 2.3 eV on Co)", "program": "dft", "known_error": "In our tests on 74 crystals, none a known magnet or with a U, 83 quadrupole couplings lay typically 10% from the measured ones, but small ones can be far off, and in four salts with nearly degenerate d orbitals Fe's Mössbauer splittings were mostly 1.6 to 3 times too large."}, "notes": ["The gradients are for atoms at rest. Vzz is the tensor's principal value of largest size. A coupling is the size of eQVzz/h, for the isotope's tabulated quadrupole moment Q (Stone, IAEA, INDC(NDS)-0833, 2021). A site's number counts its element's sites in the structure's order.", "The gradients are those of the magnetic state, whose order, uneven filling of the orbitals or slight distortion can give a site a gradient or an asymmetry that the structure's symmetry forbids. Where it makes a site's atoms differ, the largest is given. An NQR line leaves out the hyperfine field of that order, which would split it.", "The remaining notes are on the crystal's structure and ground state.", "In our tests on oxides, the gap in r²SCAN with a U missed measured ones by 0.5 eV on average, and was about as often too wide as too narrow.", "r²SCAN+U can choose the wrong magnetic order, or give one to a crystal that really has none."], "caution": "Some of these results are doubtful; see the notes after them.", "values": {"sites": {"Co1": {"Vzz_1e21_V_per_m2": -7.27, "asymmetry": 0.68, "Vzz_axis": "at 57° to its shortest bond (to O)", "isotope": "59Co", "quadrupole_coupling_size_MHz": 73.8, "highest_NQR_line_MHz": 15.0}, "Co2": {"Vzz_1e21_V_per_m2": -7.49, "asymmetry": 0.98, "isotope": "59Co", "quadrupole_coupling_size_MHz": 76.0, "highest_NQR_line_MHz": 14.6}, "Ge": {"Vzz_1e21_V_per_m2": -18.2, "asymmetry": 0.42, "isotope": "73Ge", "quadrupole_coupling_size_MHz": 86.1, "highest_NQR_line_MHz": 14.1}, "O1": {"Vzz_1e21_V_per_m2": 3.74, "asymmetry": 0.78, "isotope": "17O", "quadrupole_coupling_size_MHz": 2.31, "highest_NQR_line_MHz": 0.635}, "O2": {"Vzz_1e21_V_per_m2": 6.03, "asymmetry": 0.59, "isotope": "17O", "quadrupole_coupling_size_MHz": 3.73, "highest_NQR_line_MHz": 1.06}, "O3": {"Vzz_1e21_V_per_m2": -5.08, "asymmetry": 0.42, "isotope": "17O", "quadrupole_coupling_size_MHz": 3.15, "highest_NQR_line_MHz": 0.914}}}, "structure": {"cell": {"a": 5.024, "b": 5.338, "c": 6.082, "alpha": 90.89, "beta": 92.87, "gamma": 113.14}, "sites": [["Co", "2i", 0.0222, 0.3579, 0.2044], ["Co", "2i", 0.2265, 0.9274, 0.3757], ["Ge", "2i", 0.3891, 0.3154, 0.7594], ["O", "2i", 0.0423, 0.2849, 0.8819], ["O", "2i", 0.1794, 0.2737, 0.4857], ["O", "2i", 0.3607, 0.9505, 0.718]], "relaxed_in": "r²SCAN+U (U = 2.3 eV on Co)", "starting_structure": "a calculated one from the Alexandria database"}, "ground_state": {"method": "r²SCAN+U", "program": "dft", "energy_above_hull_meV_per_atom": 261, "magnetic_order": "antiferromagnetic"}, "notes_on_the_results": {"notes": ["By Löwdin's projections, Co1's d orbitals hold 7.26 electrons, and dxy + dx²−y² − (dxz + dyz)/2 − dz² is −0.17, with z along the axis of Vzz; Co2's d orbitals hold 7.27 electrons, and dxy + dx²−y² − (dxz + dyz)/2 − dz² is −0.27, with z along the axis of Vzz. These counts move charge from anions to cations, so they compare only between sites with like neighbours, and to about 0.03 electron. A positive imbalance makes Vzz more positive, but uneven p orbitals, which aren't counted, often outweigh it.", "Where the asymmetry is near 1, Vzz's sign and axis say little.", "The remaining notes are on the crystal's structure and ground state.", "The crystal's relaxation began in space group C2/c with 12 atoms in the primitive cell, and didn't keep that symmetry.", "The lowest calculated mixture of competing phases rests on the fitted energy of Co, with which that metal's compounds are usually off by 0.1 eV for each of its atoms, and seldom by over 0.3. Alloys and other metal-rich compounds of Co are left out in r²SCAN+U, and one of them might lower the mixture.", "The electrons with a U may settle in several states, and this is the lowest that a search found in this cell."]}, "run_times": {"this_property": ["r²SCAN+U single point with electric field gradients (24 atoms, 126 k-points, spin-polarised): 1.8 min on 16 vCPUs (AMD EPYC).", "r²SCAN+U single point (24 atoms, 126 k-points, spin-polarised): 1.9 min on 16 vCPUs (AMD EPYC).", "Together these used 59 vCPU-minutes."]}}